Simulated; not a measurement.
{"formula": "VFe6Si5", "space_group": "Immm", "property": "magnetic ground state among collinear orders", "method": {"name": "r²SCAN", "program": "dft", "known_error": "On metals of V to Ni other than oxides and halides in our tests, it told rightly whether a magnet has a net moment or is an antiferromagnet in 82 of 96, made strong magnets' net moments 14% too large on average, and gave moments to 13 of 22 that have no magnetic order. Its competing phases and elements may have used any of our builds. Put on one zero, their energies agreed within 0.13 meV per atom in nine of ten, but about one magnetic run in fifty ended in another state."}, "notes": ["The moments are spins alone, and a site's is that within a sphere whose radius is about 0.4 of its atom's shortest bond.", "A label such as Fe1 counts that element's sites, in the structure's order.", "r²SCAN puts the magnetic metals Cr, Fe and Co too low in energy beside many of their compounds, so one that has been made can seem unstable, most of all where that element is among its competing phases.", "Plain r²SCAN's moments in the antiferromagnetic metals that we tested were about right where the measured ones are large, but 1 to 2 μB too high where those are about 2 μB or less. Plain r²SCAN also gives moments, small or large, to many metals that have no magnetic order."], "caution": "Some of these results are doubtful; see the notes after them.", "structure": {"cell": {"a": 3.913, "b": 5.444, "c": 11.78}, "sites": [["V", "2a", 0, 0, 0], ["Fe", "4h", 0, 0.245, 0.5], ["Fe", "8l", 0, 0.2528, 0.1685], ["Si", "2d", 0.5, 0, 0.5], ["Si", "4i", 0, 0, 0.3319], ["Si", "4j", 0.5, 0, 0.1647]], "relaxed_in": "r²SCAN", "starting_structure": "a guess, made by putting other elements into another crystal's structure, and relaxing or resizing it with learned potentials"}, "values": {"magnetic_order": "antiferromagnetic", "kind_of_order_is_decided_in_this_method": true, "net_moment_μB_per_formula_unit": 0.0, "site_moments_μB": {"Fe1": [0.7, -0.7], "Fe2": [0.63, -0.63]}, "list_of_orders": [{"order": "parallel spins (1.2 μB on only 1/6 of the Fe)", "energy_meV_per_magnetic_atom": -1.7}, {"order": "spins opposed in none of the Fe1–Fe1 pairs at 2.68 Å, none at 2.81 Å, all at 3.89 Å and half at 6.15 Å (0.6 to 1.1 μB on only 1/3 of the Fe)", "energy_meV_per_magnetic_atom": -0.6}, {"order": "parallel spins (0.8 μB on only 1/3 of the Fe)", "energy_meV_per_magnetic_atom": 0}, {"order": "the ground state's order (spins opposed in all of the Fe1–Fe1 pairs at 2.68 Å, 2/3 of the Fe2–Fe2 pairs at 2.71 Å, all of the Fe1–Fe1 pairs at 2.81 Å, all at 3.89 Å and half at 6.15 Å)", "energy_meV_per_magnetic_atom": 4.2}]}, "ground_state": {"method": "r²SCAN", "program": "dft", "energy_above_hull_meV_per_atom": 7}, "notes_on_the_results": {"notes": ["By their coarse meshes of k-points, the list's energies can be several meV off.", "Spins are opposed in all of the Fe1–Fe1 pairs at 2.67 Å and in all of the Fe2–Fe2 pairs at 2.69 Å.", "This is the lowest state found from 34 collinear starts. The list's distances and energies, per Fe, are from rougher runs with fewer k-points, on the structure relaxed from parallel spins. With the two compared states relaxed and with the full k-points, this state lies 4.4 meV per Fe below parallel spins. The list leaves out further states, from +1.2 up.", "In its magnetic order, a distortion strains the crystal by up to 1.6%, which is averaged out in the structure that is given."]}}